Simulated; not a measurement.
{"formula": "Ca2Rh2In3Sn", "space_group": "Cm", "property": "optical response and colour of a metal", "method": {"name": "r²SCAN", "program": "dft", "known_error": "In our tests on 21 metals, its reflectance near 633 nm missed the measured one by 4 percentage points in the median, but by 19 to 28 in copper, TiN and AuAl₂, and in an earlier test by 38 in VN."}, "notes": ["The spectrum is that of independent particles, without local fields or spin–orbit coupling. The free electrons' damping isn't calculated, but taken as 0.1 eV. The transitions between bands are smeared by 0.1 eV, and their lifetimes, which would smooth peaks and dips, are left out.", "A reflectance is a flat surface's at normal incidence, and the colour is that of its mirror reflection in daylight. They and ε are means over polarisations. The film is free-standing and has that mean ε, and the sunlight is AM1.5G. The sphere is far smaller than the wavelength, and a value for a range is a mean over photon energy.", "The lowest plasmon is taken as the first energy at which ε₁ rises through zero with an ε₂ under 2, or under 5 if that zero is sharp. The strongest peak of energy loss can lie far higher. Over 8 eV ε₁ often grazes zero, so the plasmon can be many eV wide, and another zero could have counted. Its energy hasn't been tested against measurement."], "structure": {"cell": {"a": 10.519, "b": 4.392, "c": 7.697, "beta": 90.32}, "sites": [["Ca", "2a", 0, 0, 0], ["Ca", "2a", 0.1293, 0, 0.5017], ["Rh", "2a", 0.2767, 0, 0.992], ["Rh", "2a", 0.8491, 0, 0.5044], ["In", "2a", 0.415, 0, 0.2988], ["In", "2a", 0.4202, 0, 0.6946], ["In", "2a", 0.7129, 0, 0.1995], ["Sn", "2a", 0.7135, 0, 0.8026]], "relaxed_in": "r²SCAN", "starting_structure": "a calculated one from the Open Quantum Materials Database"}, "values": {"unscreened_plasma_energy_of_free_electrons_eV": 4.5, "least_unscreened_plasma_energy_over_polarisations_eV": 3.46, "polarisation_of_plasmon_and_onset": "in the direction in which the crystal conducts best", "lowest_plasmon_eV": 12.51, "interband_onset_eV": null, "reflectance_percent": {"450 nm": 46, "550 nm": 45, "633 nm": 51, "650 nm": 53}, "permittivity_at_633_nm": {"ε1": -1.4, "ε2": 11}, "interband_ε2": {"0.5 eV": 43, "0.75 eV": 33, "1 eV": 26, "1.25 eV": 25, "1.5 eV": 15, "2 eV": 11, "3 eV": 10, "5 eV": 6.4}, "plasmonic_quality_−ε1/ε2_at_633_nm": 0.12, "colour_CIELAB": {"L*": 74, "a*": 3, "b*": 1, "C*": 3}, "sunlight_absorbed_by_an_opaque_piece_percent": 41, "daylight_through_a_10_nm_film_percent": 35, "width_of_hyperbolic_range_eV": 0.0, "absorption_of_a_small_sphere_in_water_um2_per_um3": {"400 to 700 nm": 22, "700 to 1350 nm": 6.3}, "mean_interband_ε2_from_800_to_2500_nm": 27}, "ground_state": {"method": "r²SCAN", "program": "dft", "energy_above_hull_meV_per_atom": 0, "magnetic_order": "none"}, "notes_on_the_results": {"notes": ["The free electrons' plasma energy is 4.50 eV (5.0 nearly perpendicular to the ab plane, 4.9 along b and 3.5 at 3° from a). The plasmon is given for light polarised in the direction in which the crystal conducts best. That polarisation's ε₁ first rises through zero at 2.57 eV, but with an ε₂ of 8.2 that is too damped to count as a plasmon. The lowest zero that is sharp, or has little loss, is the plasmon at 12.51 eV.", "For light polarised in the direction in which the crystal conducts best, the ε₂ of the transitions between bands is already over 1 at 0.3 eV, the lowest energy that is looked at, so no onset is given. A clear window, in which it stays under 1 just above the plasmon, is looked for only where the plasmon lies under 5 eV.", "At 633 nm, by axis, ε is −4.5 + 9.0i along c, −4.1 + 9.0i along b and 4.5 + 16i along a. Depending on the polarisation, the reflectance runs from 46 to 53%, a contrast of 7 points.", "The absorption of a small sphere of it in water has no strong, clear peak between 0.5 and 5 eV, but rises to 71 μm² per μm³ by 5 eV. The sphere's plasmon needs ε₁ near −3.5 and a small ε₂.", "From 1.55 eV to 3.54 eV, ε₁ is negative for one polarisation and positive for another, and that is the widest of several such stretches. But to count as hyperbolic it has to be larger in size than ε₂ in both, and no such range is 0.05 eV wide. Within that stretch it comes nearest at 3.28 eV, where ε is −3.9 + 10i along a and 3.4 + 11i along c."]}, "run_times": {"this_property": ["r²SCAN single point with independent-particle optics (8 atoms, 320 k-points, 80-point k-mesh for the optics, 126 bands, k·p interpolation between the k-points): 2.1 min on 4 vCPUs (AMD EPYC)."]}}